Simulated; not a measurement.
{"formula": "NaNdP4O12", "space_group": "P2_1/c", "property": "band gap under pressure", "method": {"name": "r²SCAN, from cells of slightly less and more volume with the shape and atoms relaxed, at 0 K", "program": "our DFT code", "known_error": "In our tests of r²SCAN on nine mostly stiff crystals without moments, the gap's dE/d ln V was on average 1.0 eV from the measured one and its dE/dP 7 meV per GPa, though a soft crystal's error per GPa can be many times that; none of those tests used our PAW files with 4f in the core."}, "notes": ["With 4f held in the core, the band edges are those of the other electrons, and the real crystal may have a 4f level between them.", "The remaining notes are on the crystal's structure and ground state.", "Nd is calculated as trivalent, with its 4f electrons held in the core, so their moment and levels are left out. Its PAW file is pslibrary's, regenerated with an added f projector that was set by agreement with VASP.", "The gap in r²SCAN is usually too narrow, but the 4f levels that are left out, above all Pr's and Tb's, can really lie inside a wide gap, and make the real one narrower still."], "values": {"gap_slope_with_pressure_meV_per_GPa": 83.1, "gap_slope_with_log_volume_eV": -4.16, "least_direct_gap_slope_with_log_volume_eV": -4.18, "hydrostatic_bulk_modulus_GPa": 50.0}, "structure": {"cell": {"a": 7.22, "b": 13.135, "c": 12.243, "beta": 125.62}, "sites": [["Na", "4e", 0.0645, 0.2215, 0.0652], ["Nd", "4e", 0.4619, 0.2176, 0.9763], ["P", "4e", 0.006, 0.6005, 0.2579], ["P", "4e", 0.1167, 0.6147, 0.7351], ["P", "4e", 0.3393, 0.6283, 0.1944], ["P", "4e", 0.4249, 0.0895, 0.6966], ["O", "4e", 0.0755, 0.5137, 0.7888], ["O", "4e", 0.0891, 0.1455, 0.8988], ["O", "4e", 0.0955, 0.6238, 0.1687], ["O", "4e", 0.19, 0.6071, 0.4051], ["O", "4e", 0.2001, 0.1651, 0.2928], ["O", "4e", 0.2144, 0.6895, 0.8466], ["O", "4e", 0.3033, 0.5801, 0.7116], ["O", "4e", 0.3182, 0.7108, 0.1041], ["O", "4e", 0.3406, 0.1609, 0.5821], ["O", "4e", 0.348, 0.5224, 0.1328], ["O", "4e", 0.3554, 0.1091, 0.7879], ["O", "4e", 0.4769, 0.1331, 0.159]], "relaxed_in": "r²SCAN", "starting_structure": "a measured one from the Crystallography Open Database"}, "ground_state": {"method": "r²SCAN", "program": "our DFT code", "energy_above_hull_meV_per_atom": 0, "band_gap_eV": 6.51, "magnetic_order_without_4f_moments": "none"}, "notes_on_the_results": {"notes": ["With 2% less and more volume (steps of 0.02 in ln V), and the shape and atoms relaxed, the pressure changes by +1.05 and −0.95 GPa, which is a bulk modulus of 50.0 GPa. Each 1% of volume changes a by 0.24%, b by 0.39% and c by 0.36%, and the angles too.", "The r²SCAN gap changes by +81 meV when squeezed and by −85 meV when stretched, so dE/d ln V is −4.16 eV and dE/dP is 83.1 meV per GPa.", "The least direct gap changes by +82 meV when squeezed and by −86 meV when stretched, so its dE/d ln V is −4.18 eV and its dE/dP is 83.6 meV per GPa."]}, "run_times": {"this_property": ["Our DFT code, r²SCAN relaxation in a fixed cell, 7 runs (72 atoms, 40 k-points): from 62 s (2 steps) to 2.9 min (7 steps) on 16 vCPUs (Intel Xeon), summing to 14 min.", "Our DFT code, r²SCAN single point with band energies, 3 runs (72 atoms, 12 k-points): from 21 s (bands at 24 k-points) to 54 s (bands at 23 k-points) on 16 vCPUs, summing to 1.9 min.", "Together these used 4.3 vCPU-hours."]}}